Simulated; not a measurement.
{"formula": "GdZnAl", "space_group": "P6_3/mmc", "property": "Mössbauer parameters", "of": {"nucleus": "155Gd"}, "method": {"name": "r²SCAN", "program": "dft", "known_error": "In our tests its isomer shifts missed 17 measured ones by 0.02 mm/s on average, of a range of 0.7."}, "notes": ["The parameters are for atoms at rest. Velocities are for the γ ray of 86.5 keV. The coupling is eQVzz, for the ground level's tabulated quadrupole moment Q of +1270 mb (Stone, IAEA, INDC(NDS)-0833, 2021).", "The isomer shift is against a source in SmPd₃, from the density at the nucleus by a straight line that is fitted to the measured shifts of 17 sites. Thirteen of those sites are in closely related silicides, and none is in an oxide. In our tests on three metals, Vzz was 0.4 to 1.6 times the measured one.", "Spin–orbit coupling is left out, which can move the gradients at and beside Gd. In our tests it moved some heavy elements' by next to nothing, and Bi's in Bi₂Se₃ by over half.", "The gradients are those of the magnetic state, whose order, uneven filling of the orbitals or slight distortion can give a site a gradient or an asymmetry that the structure's symmetry forbids.", "The remaining notes are on the crystal's structure and ground state.", "A real form can lie above another if it is made at high pressure or temperature. DFT can also misrank two forms, as r²SCAN puts rutile above anatase, and hcp Co above bcc.", "r²SCAN can choose the wrong magnetic order in a metal."], "structure": {"cell": {"a": 4.494, "c": 7.209}, "sites": [["Gd", "2a", 0, 0, 0], ["Zn", "2c", "1/3", "2/3", 0.25], ["Al", "2d", "1/3", "2/3", 0.75]], "relaxed_in": "r²SCAN", "starting_structure": "a calculated one from the Materials Project"}, "values": {"sites": {"Gd": {"isomer_shift_mm_per_s": 0.45, "quadrupole_coupling_mm_per_s": -2.77, "Vzz_1e21_V_per_m2": -6.29, "asymmetry": 0, "Vzz_axis": "along c"}}}, "ground_state": {"method": "r²SCAN", "program": "dft", "energy_above_hull_meV_per_atom": 15, "magnetic_order": "ferromagnetic"}, "notes_on_the_results": {"notes": ["No hyperfine field is given, since in our tests at Eu and Gd its contact part was 3 to 8 times the whole measured field.", "The remaining notes are on the crystal's structure and ground state.", "The crystal lies 15 meV per atom above another structure of this formula, one built by analogy with a form of SmZnAl, in space group C2/m."]}, "run_times": {"this_property": ["r²SCAN single point with electric field gradients, 2 runs (6 atoms, spin-polarised): 23 s (1,764 k-points) and 34 s (3,888 k-points) on 16 vCPUs (AMD EPYC)."]}}